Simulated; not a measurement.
{"material": "amorphous SiO₂/largely crystalline HfO₂ with an oxide layer of 75% Be and 25% Th", "family": "dipole layers between amorphous silica and largely crystalline hafnia", "design": {"dopant": "Be", "codopant": "Th", "share": 25}, "added_cations_1e14_per_cm2": {"Be": 5.44, "Th": 1.81}, "method": "Learned potentials made this structure. NEP89 quenched the two films, and PET-MAD relaxed them, and then, with every mass set to 25 u, melted the middle of the stack at 5000 K, held it at 3200 K for 4.5 ps, cooled it to 1400 K in 9 ps and then to 100 K, and relaxed it. r²SCAN at 500 eV (PAW, Γ point, dipole correction) then relaxed it for up to 12 steps, towards 0.12 eV/Å. Atoms tagged 0 stayed where the potentials put them, and those tagged 2 moved as one body. The undoped stacks' and crystalline oxides' values were calculated beforehand in the DFT code, with the same PAW files. A threshold shift is the vacuum step of a blank, which is the same stack with a layer of HfO₂, less this stack's.", "check_against_measurements": "This method missed its check: for six elements, differences between mean shifts were 0.32 V off, where 0.25 was allowed and predicting no change gives 0.44. That supports a large change's direction, and not its size. The other quantities are unchecked. No measured shift was compared for Be. No measured shift was compared for Th.", "limits": "There is no silicon channel, gate metal or fixed charge, and the layer was put at the interface by hand. The potentials have no explicit long-range electrostatics. PET-MAD's energies favour large dipoles more than r²SCAN's do, so it probably exaggerates differences between layers. The slab's free faces can set its gap. The melt's height is fixed by an assumed volume for each oxide, which the added thickness mostly repeats.", "note": "This is one small glass. Its step scatters from glass to glass by 0.6 to 1.2 V, depending on the layer, so only the mean of many is a prediction. A state's shares are as the DFT code divides it among the atoms, and another division would give other shares.", "zero_of_the_shifts": "The blank only adds HfO₂ to HfO₂, which should shift nothing, yet its vacuum step lies 0.26 ± 0.05 V from that of the stack with no layer, for an unknown cause. So the zero of these shifts is unsure by about that much, and those from the blank were mostly more negative than the measured ones. This layer's mean shift is negative from the blank and positive from the stack with no layer, so the calculation doesn't show which way it moves a threshold.", "threshold_shift_of_all_cells_V": {"mean": -0.109, "standard_error": 0.065, "cells": 127, "mean_from_the_stack_with_no_layer": 0.157}, "r2SCAN": {"vacuum_step_hafnia_less_silica_eV": -1.383, "slab_gap_eV": 4.51, "highest_filled_state_shares": {"O": 0.95, "Si": 0.0, "Hf": 0.04, "Th": 0.0, "Be": 0.0}, "lowest_empty_state_shares": {"O": 0.4, "Si": 0.0, "Hf": 0.59, "Th": 0.01, "Be": 0.0}, "threshold_shift_V": 0.586, "largest_force_left_eV_per_angstrom": 0.095, "dopants": {"Be": {"effective_coordination_number": 3.18, "oxygen_bond_angstrom": 1.581, "share_of_its_oxygens_on_Si": 0.44, "share_of_its_oxygens_on_Hf": 0.5}, "Th": {"effective_coordination_number": 6.88, "oxygen_bond_angstrom": 2.421, "share_of_its_oxygens_on_Si": 0.33, "share_of_its_oxygens_on_Hf": 0.6}}, "Si_O_Si_bridges": 43, "oxygens_on_one_Si": 10, "O_O_bonds": 0}, "structure_from_the_learned_potentials": {"cell_angstrom": [10.5, 10.5, 28.0], "elements": "O Si O O Si O O O Si O O O Si Si O O Si O O Si Si Si O O O O O O O Si Si O O Si O Si Si O Si O O O O O O O Si O O Si O Si O Si O Si O O O Si O O O Si O O Si Si O O O O O O Hf O O Hf O Hf O Hf O O Hf O O O O O O Hf O O Hf Hf O O Hf O Hf O O O O O O Hf Hf Hf O Hf O Hf Hf O Hf O O O O Hf O O O Hf Hf O O Hf O O O Hf O O Hf O O O Hf O O O O Th Be Be O O Be O O O Be Th O O O Be O Be", "tags": "111010011110011110000000011011011100110100001000111110100110100100001011222122221211212122112121111122112111112221121122112212211222121112221221111111111111111111", "positions_angstrom": [[0.487, 8.721, 12.494], [9.523, 9.389, 12.15], [5.884, 6.044, 9.111], [5.727, 4.44, 7.266], [6.076, 8.205, 10.868], [9.86, 3.636, 5.867], [4.069, 10.345, 7.605], [7.432, 7.768, 10.093], [9.989, 5.071, 11.349], [6.958, 3.871, 9.66], [6.251, 7.226, 12.176], [3.89, 1.062, 5.263], [5.192, 7.603, 6.051], [5.968, 0.886, 10.935], [0.486, 5.507, 10.163], [3.102, 5.976, 9.24], [1.532, 6.49, 9.312], [2.062, 2.992, 5.615], [9.553, 6.292, 6.025], [6.739, 4.906, 8.424], [4.602, 10.347, 6.06], [10.162, 10.208, 6.492], [0.714, 2.523, 7.803], [4.682, 3.587, 5.178], [3.867, 2.398, 7.521], [8.385, 8.486, 12.854], [9.644, 0.356, 12.825], [0.279, 1.008, 5.695], [8.866, 2.197, 9.021], [8.509, 8.66, 9.318], [3.622, 2.554, 5.902], [1.509, 7.917, 10.02], [4.822, 1.347, 11.938], [7.784, 6.98, 12.764], [6.201, 0.14, 6.227], [4.479, 6.776, 8.894], [1.53, 5.51, 13.658], [0.571, 1.451, 10.222], [4.22, 1.172, 8.547], [3.07, 1.319, 9.661], [7.399, 4.626, 5.29], [4.439, 8.884, 5.353], [8.222, 4.952, 7.738], [5.248, 6.187, 5.256], [5.605, 1.164, 9.359], [1.017, 6.368, 7.732], [5.783, 4.693, 5.674], [9.318, 7.638, 8.36], [8.92, 6.135, 11.896], [3.935, 5.326, 14.051], [2.115, 10.208, 11.534], [2.038, 1.165, 10.855], [7.002, 9.348, 15.273], [8.778, 4.847, 6.191], [6.205, 9.79, 11.201], [7.301, 9.563, 6.73], [8.658, 9.953, 5.951], [8.544, 10.298, 17.241], [0.608, 4.626, 12.572], [10.303, 7.266, 7.116], [7.349, 1.742, 11.16], [10.142, 0.188, 8.047], [4.367, 7.405, 7.421], [8.073, 2.868, 10.252], [7.586, 9.566, 8.333], [0.325, 8.695, 6.462], [10.347, 1.604, 8.814], [0.586, 2.57, 6.187], [9.212, 3.68, 11.107], [6.732, 8.081, 6.328], [9.334, 9.424, 10.504], [4.706, 7.957, 10.035], [8.725, 9.263, 20.807], [5.225, 6.54, 21.006], [1.726, 8.014, 22.392], [5.378, 5.761, 17.389], [3.467, 1.618, 22.816], [10.472, 0.178, 21.286], [5.218, 4.011, 20.81], [10.472, 5.427, 21.293], [2.322, 4.701, 16.856], [5.227, 8.014, 22.397], [0.125, 5.007, 19.083], [9.114, 8.164, 15.904], [6.973, 0.176, 21.293], [8.105, 2.44, 14.487], [6.971, 1.616, 22.821], [1.229, 2.243, 18.075], [10.475, 9.309, 22.759], [1.723, 6.54, 21.004], [5.464, 1.314, 14.518], [8.815, 4.31, 18.542], [1.722, 1.29, 21.0], [3.656, 10.244, 14.016], [8.719, 2.763, 22.397], [1.614, 8.937, 18.616], [1.745, 7.539, 17.001], [4.834, 8.341, 16.658], [5.154, 9.971, 15.415], [8.822, 5.638, 17.01], [1.72, 2.762, 22.393], [6.978, 9.31, 22.769], [3.697, 2.808, 18.612], [7.029, 4.899, 19.219], [3.475, 6.87, 22.816], [2.028, 2.12, 12.191], [0.28, 2.304, 13.973], [5.283, 4.144, 18.532], [3.033, 1.255, 17.534], [1.906, 3.985, 18.719], [10.472, 1.615, 22.817], [3.473, 5.427, 21.291], [8.724, 6.54, 21.005], [5.179, 9.313, 18.633], [10.373, 6.876, 16.536], [8.722, 1.293, 21.004], [10.179, 0.996, 17.345], [1.58, 10.299, 17.073], [3.477, 9.312, 22.768], [10.476, 6.868, 22.82], [3.355, 10.453, 19.164], [8.53, 9.09, 18.774], [5.23, 9.261, 20.811], [5.223, 1.289, 21.007], [6.092, 3.263, 16.903], [8.726, 8.014, 22.394], [6.972, 5.425, 21.294], [7.551, 6.274, 14.182], [6.869, 10.349, 19.265], [3.472, 0.176, 21.29], [6.963, 4.058, 22.771], [1.729, 9.261, 20.806], [2.668, 2.071, 15.722], [5.219, 2.764, 22.396], [3.498, 7.986, 18.786], [10.42, 10.427, 19.127], [3.543, 6.605, 17.242], [8.714, 4.013, 20.813], [6.977, 6.866, 22.822], [1.72, 4.011, 20.81], [6.36, 2.996, 14.962], [10.465, 4.058, 22.767], [3.468, 4.061, 22.768], [4.881, 0.349, 17.16], [2.902, 6.107, 12.958], [1.35, 0.296, 13.88], [2.42, 3.578, 15.735], [9.334, 1.556, 14.143], [6.93, 7.993, 18.277], [10.246, 7.926, 18.438], [0.929, 3.003, 12.825], [2.516, 4.326, 14.36], [3.489, 5.318, 19.099], [0.616, 6.244, 14.71], [4.513, 0.926, 13.326], [6.884, 7.043, 16.144], [9.076, 2.596, 17.744], [5.172, 4.33, 13.898], [9.872, 0.379, 15.33], [1.454, 8.812, 11.231], [4.158, 6.384, 15.22], [8.592, 9.699, 15.748]]}, "structure_after_r2SCAN": {"cell_angstrom": [10.5, 10.5, 28.0], "elements": "O Si O O Si O O O Si O O O Si Si O O Si O O Si Si Si O O O O O O O Si Si O O Si O Si Si O Si O O O O O O O Si O O Si O Si O Si O Si O O O Si O O O Si O O Si Si O O O O O O Hf O O Hf O Hf O Hf O O Hf O O O O O O Hf O O Hf Hf O O Hf O Hf O O O O O O Hf Hf Hf O Hf O Hf Hf O Hf O O O O Hf O O O Hf Hf O O Hf O O O Hf O O Hf O O O Hf O O O O Th Be Be O O Be O O O Be Th O O O Be O Be", "tags": "111010011110011110000000011011011100110100001000111110100110100100001011222122221211212122112121111122112111112221121122112212211222121112221221111111111111111111", "positions_angstrom": [[0.51, 8.673, 12.465], [9.542, 9.34, 12.117], [5.893, 6.054, 9.098], [5.727, 4.44, 7.266], [6.084, 8.18, 10.861], [9.86, 3.636, 5.867], [4.069, 10.345, 7.605], [7.433, 7.754, 10.075], [10.017, 4.978, 11.302], [6.944, 3.857, 9.65], [6.283, 7.176, 12.147], [3.89, 1.062, 5.263], [5.192, 7.603, 6.051], [5.96, 0.85, 10.924], [0.542, 5.394, 10.133], [3.124, 5.936, 9.222], [1.548, 6.425, 9.299], [2.062, 2.992, 5.615], [9.553, 6.292, 6.025], [6.739, 4.906, 8.424], [4.602, 10.347, 6.06], [10.162, 10.208, 6.492], [0.714, 2.523, 7.803], [4.682, 3.587, 5.178], [3.867, 2.398, 7.521], [8.431, 8.403, 12.815], [9.655, 0.311, 12.76], [0.279, 1.008, 5.695], [8.853, 2.174, 9.001], [8.506, 8.654, 9.306], [3.622, 2.554, 5.902], [1.497, 7.842, 10.014], [4.792, 1.286, 11.912], [7.833, 6.896, 12.685], [6.201, 0.14, 6.227], [4.479, 6.776, 8.894], [1.568, 5.383, 13.564], [0.569, 1.443, 10.222], [4.22, 1.172, 8.547], [3.065, 1.324, 9.647], [7.399, 4.626, 5.29], [4.439, 8.884, 5.353], [8.222, 4.952, 7.738], [5.248, 6.187, 5.256], [5.607, 1.137, 9.349], [1.017, 6.368, 7.732], [5.783, 4.693, 5.674], [9.318, 7.638, 8.36], [8.981, 6.105, 11.786], [3.969, 5.137, 13.905], [2.124, 10.146, 11.453], [2.04, 1.126, 10.835], [7.098, 9.149, 15.203], [8.778, 4.847, 6.191], [6.226, 9.761, 11.206], [7.301, 9.563, 6.73], [8.658, 9.953, 5.951], [8.61, 10.116, 17.162], [0.601, 4.493, 12.538], [10.303, 7.266, 7.116], [7.327, 1.72, 11.151], [10.142, 0.188, 8.047], [4.367, 7.405, 7.421], [8.047, 2.834, 10.229], [7.586, 9.566, 8.333], [0.325, 8.695, 6.462], [10.347, 1.604, 8.814], [0.586, 2.57, 6.187], [9.19, 3.623, 11.088], [6.732, 8.081, 6.328], [9.354, 9.399, 10.48], [4.702, 7.946, 10.044], [8.792, 9.012, 20.686], [5.293, 6.289, 20.885], [1.794, 7.763, 22.271], [5.426, 5.567, 17.281], [3.535, 1.367, 22.695], [10.54, -0.073, 21.165], [5.286, 3.76, 20.688], [10.54, 5.176, 21.172], [2.315, 4.53, 16.738], [5.295, 7.762, 22.276], [0.185, 4.786, 18.962], [9.191, 7.966, 15.88], [7.041, -0.075, 21.172], [8.179, 2.291, 14.364], [7.039, 1.365, 22.7], [1.316, 2.017, 17.97], [10.543, 9.058, 22.638], [1.791, 6.288, 20.883], [5.568, 1.139, 14.448], [8.878, 4.096, 18.432], [1.789, 1.039, 20.879], [3.722, 10.098, 13.943], [8.787, 2.512, 22.276], [1.714, 8.752, 18.492], [1.823, 7.384, 16.883], [4.916, 8.128, 16.52], [5.259, 9.779, 15.307], [8.878, 5.434, 16.904], [1.787, 2.511, 22.272], [7.046, 9.058, 22.648], [3.771, 2.608, 18.477], [7.092, 4.685, 19.098], [3.542, 6.619, 22.695], [2.062, 2.036, 12.189], [0.357, 2.156, 14.01], [5.354, 3.942, 18.399], [3.124, 1.058, 17.406], [1.968, 3.768, 18.601], [10.539, 1.364, 22.696], [3.541, 5.176, 21.17], [8.792, 6.289, 20.884], [5.262, 9.088, 18.506], [10.453, 6.672, 16.49], [8.79, 1.042, 20.883], [10.258, 0.795, 17.24], [1.664, 10.114, 16.925], [3.545, 9.061, 22.646], [10.544, 6.616, 22.699], [3.41, 10.233, 19.035], [8.62, 8.871, 18.654], [5.298, 9.01, 20.69], [5.291, 1.038, 20.886], [6.183, 3.102, 16.754], [8.794, 7.762, 22.273], [7.04, 5.174, 21.173], [7.621, 6.105, 14.063], [6.939, 10.117, 19.149], [3.54, -0.075, 21.169], [7.03, 3.807, 22.65], [1.797, 9.01, 20.685], [2.792, 1.927, 15.616], [5.287, 2.513, 22.274], [3.587, 7.771, 18.665], [10.502, 10.207, 19.007], [3.594, 6.406, 17.113], [8.781, 3.762, 20.692], [7.044, 6.615, 22.7], [1.787, 3.76, 20.689], [6.442, 2.846, 14.813], [10.532, 3.807, 22.646], [3.536, 3.81, 22.646], [4.968, 0.132, 17.055], [2.938, 5.944, 12.83], [1.422, 0.148, 13.838], [2.443, 3.412, 15.624], [9.406, 1.395, 14.05], [7.011, 7.777, 18.164], [10.343, 7.699, 18.366], [0.978, 2.889, 12.868], [2.528, 4.161, 14.24], [3.546, 5.095, 18.976], [0.698, 6.154, 14.621], [4.569, 0.791, 13.295], [6.971, 6.822, 16.061], [9.162, 2.394, 17.635], [5.2, 4.141, 13.735], [9.914, 0.164, 15.242], [1.458, 8.764, 11.188], [4.181, 6.162, 15.102], [8.673, 9.508, 15.675]]}, "run_times": ["melt and quench of 2 cells with the learned potential PET-MAD, 64 runs (162 atoms): 2,350 to 7,315 s each on 4 vCPUs (AMD EPYC, Intel Xeon).", "r²SCAN relaxation, 128 runs (162 atoms): 141 to 1,270 s each on 16 vCPUs (AMD EPYC, Intel Xeon).", "HSE06 single point, 4 runs (162 atoms): 645 to 1,052 s each on 16 vCPUs (AMD EPYC, Intel Xeon)."]}